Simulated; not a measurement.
{"formula": "C4H3BrN2O", "space_group": "P2_1/c", "property": "spin–orbit splittings at the band edges", "method": {"name": "r²SCAN with spin–orbit coupling", "program": "dft", "known_error": "In our tests on 11 semiconductors with no atom heavier than tellurium, r²SCAN's split-off energies were typically 5% under the measured ones (in Carrier and Wei, arXiv:cond-mat/0403409), while its gaps are usually too narrow, and its spin splittings have had only one test against measurement (Sakano et al., arXiv:1205.3005)."}, "notes": ["The bands, and so the gap, were made self-consistent with spin–orbit coupling, with no atom moved.", "The crystal has an inversion, which with time reversal keeps every level twofold, so no band's spins are split.", "The remaining notes are on the crystal's structure and ground state.", "In a crystal of molecules, the gap in r²SCAN+rVV10 was typically 35 to 45% narrower than by G₀W₀ in our tests."], "structure": {"cell": {"a": 3.837, "b": 17.168, "c": 7.757, "beta": 105.06}, "sites": [["C", "4e", 0.0448, 0.0897, 0.2446], ["C", "4e", 0.1701, 0.2489, 0.2668], ["C", "4e", 0.1582, 0.6385, 0.3829], ["C", "4e", 0.3129, 0.1238, 0.3817], ["H", "4e", 0.2736, 0.7524, 0.4592], ["H", "4e", 0.3747, 0.6199, 0.4955], ["H", "4e", 0.4802, 0.088, 0.4869], ["O", "4e", 0.2144, 0.1801, 0.7737], ["N", "4e", 0.0965, 0.7152, 0.369], ["N", "4e", 0.3776, 0.1992, 0.3906], ["Br", "4e", 0.0451, 0.0182, 0.7603]], "relaxed_in": "r²SCAN+rVV10", "starting_structure": "a measured one from the Crystallography Open Database"}, "values": {"r²SCAN_gap_without_the_coupling_eV": 2.57, "r²SCAN_gap_with_the_coupling_eV": 2.57, "valence_top_at": "Γ", "conduction_bottom_at": "Γ", "valence_spin_splitting_meV": 0, "valence_spin_splitting_coefficient_α_eV_Å": 0, "conduction_spin_splitting_meV": 0, "conduction_spin_splitting_coefficient_α_eV_Å": 0}, "ground_state": {"method": "r²SCAN+rVV10", "program": "dft", "energy_above_hull_meV_per_atom": 261, "magnetic_order": "none"}, "notes_on_the_results": {"notes": ["Without the coupling, neither edge is a threefold level that lies clear of the other bands, so no split-off energy is given.", "The remaining notes are on the crystal's structure and ground state.", "Its volume ends 6% smaller than in the measured structure from which it began. The calculation leaves out thermal and zero-point expansion."]}, "run_times": {"this_property": ["r²SCAN single point (44 atoms, 20 k-points): 29 s on 4 vCPUs (Intel Xeon).", "r²SCAN single point (44 atoms, 100 k-points): 30 s on 16 vCPUs (Intel Xeon).", "r²SCAN single point with band energies, 2 runs (44 atoms, 20 k-points): 11 s (bands at 5 k-points) and 25 s (bands at 59 k-points) on 16 vCPUs (Intel Xeon).", "r²SCAN+SOC single point with band energies (44 atoms, 20 k-points, with a search for the band edges over many further k-points): 29 s on 16 vCPUs (Intel Xeon).", "Together these used 27 vCPU-minutes."]}}